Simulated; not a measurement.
{"subject": "A step of wet etching: the Si–Si bond of SiH₃–SiH₃, attacked in water by F⁻, with 3 further water molecules", "context": "The cluster is a free molecule that stands for one site of silicon, with no lattice to hold it. The etchant is met in ammonium fluoride and buffered HF. Clusters and etchants are crossed systematically, so this needn't be a workable etch, and one step's rate isn't a film's etch rate.", "cluster_smiles": "[SiH3:1][SiH3:2]", "etchant_smiles": "[F-:3]", "numbered_atoms": "1 is the centre, 2 leaves it, and 3 or an atom like it attacks. Protons on N, O, S and halogens are free to move, so the names are of the starting forms.", "total_charge": -1, "method": {"search": "A learned potential (OrbMol-v2), with a correction for the solvent that we fitted to DFT, searched at random for the complexes, intermediates and saddles, with protons passing directly or by way of the other molecules. It kept only paths on which the named etchant breaks the named bond, though a water may bind the centre too, and which leave the cluster's other bonds whole. So an attack by another of the molecules, on another bond or on a capping group may be faster. Most of that search ran on a quicker network that we taught to copy the potential, which then refined the lowest. All structures are closed shells, so no path by way of radicals, or of the solid's own electrons and holes, was searched.", "structures_and_vibrations": "B3LYP-D4 in PySCF, in a C-PCM continuum of water with SMD's radii (but at least 2 Å for metals), then converged the lowest candidates, followed each saddle downhill to both its ends by relaxations in short steps, and gave the vibrations, by differences of its forces. Its basis is def2-SVP on H to F, and def2-TZVP on heavier atoms without the main groups' f functions, with diffuse functions on N, chalcogens and halogens. Every structure, vibration and energy here is from DFT or beyond. ", "energies": "Final energies are single points by PySCF, in the def2-TZVPD basis with density fitting, in SMD's continuum of water at 25 °C, with SMD18's radii for Br and I and at least 2 Å for each metal. Elements past Kr have def2's scalar-relativistic core potentials, and there is no other relativity, no spin–orbit coupling and no counterpoise correction. The second continuum is C-PCM, with 1.2 times the van der Waals radii (1.32 Å for H, and at least 2.4 Å for metals) and no surface tensions. The values in a vacuum are on the same structures. There most ions with two or more negative charges don't bind their last electrons, which only the basis holds in. CCSD(T) is a composite estimate of its basis limit in a vacuum, with ωB97M-V's solvation energy added: Hartree–Fock in quadruple zeta, MP2's correlation extrapolated from triple and quadruple zeta (both by PySCF), and Psi4's DLPNO-CCSD(T) less its local MP2 in triple zeta, with its normal cut-offs, but for a tight one on pairs and looser ones on triples. The bases are jun-cc-pV(n+d)Z for H, B to F and Al to Cl, cc-pwCVnZ for the d block, and aug-cc-pwCVnZ less its highest diffuse shell for the heavier p block, with core potentials from Cu on. The d block's outer cores and the heavier p block's d shells are correlated, and other cores are frozen. On 14 small reactions of ours, the local approximation was 0.014 eV (0.6% of their mean size) from canonical CCSD(T) on average, and at most 0.04 eV (3%), and bound every complex a little too weakly.", "charges_and_bond_orders": "Charges, Wiberg's bond orders (both in intrinsic atomic orbitals) and frontier levels are ωB97M-V's in SMD. Atoms are numbered by their lines in that point's own structure, and angles are in degrees.", "free_energies": "A free energy adds to each method's energy the zero-point and thermal terms of a rigid rotor and harmonic oscillator, with Grimme's free-rotor entropy for soft modes, at 1 mol/L. Each state is the lowest arrangement that was found for it, with no symmetry number or entropy of conformers, so values are for one bond. Changes of conformer and of hydrogen bonds, the moves of protons away from an intermediate's centre or within the reactants' and products' complexes, and a metal's uptake of water are all taken to be fast.", "barriers_and_rates": "The barrier is the largest rise in free energy along the path, from the separate reactants, their complex, or any intermediate that is reached before that rise's top. B3LYP-D4, with estimated thermal terms, judges which minima off the path are so reached. But where such a minimum seemed deep enough to raise the barrier, and its way in lay within about 30 kJ/mol of that top, ωB97M-V at 25 °C settles it for all methods. Every method's barrier is along the path that is lowest by ωB97M-V, which needn't be its own lowest. Rates are Eyring's, with no tunnelling or recrossing. The continuum is that of pure water at 25 °C at every temperature, which is a rough stand-in for a hot or concentrated bath, and its own entropy is counted in the energy. Bringing molecules together costs a gas's entropy here, so a barrier from the separate reactants probably grows too fast with temperature, by roughly 15 kJ/mol in 100 K, and these rates give no reliable activation energy."}, "known_errors": "These calculations missed their check against measurements, in every method. On 31 measured rates of molecules in water, ωB97M-V's barriers are 13 kJ/mol (17%) off on average, which is over a hundredfold in rate. It orders 49 of 53 clearly different pairs of molecules' rates rightly, but its differences are about as far off as the measured ones are large. Against 19 etch rates of Si, Ge and their compounds, each taken as one site's barrier, it's 27 kJ/mol (30%) off, and orders only 16 of 21 clear pairs rightly, so it doesn't predict selectivities. Its 22 activation energies are 30 kJ/mol (51%) too low on average. No molecule tested an oxidation, fluoride's attack on Si, or any bond of Si or Ge but Si–O, and nothing tested HfO₂, ZrO₂, a low-k film or any III–V compound but AlN. For Si–Si and Si–H bonds, ωB97M-V's barriers are 4 kJ/mol (5%) off on average against five etch rates of silicon, in baths with no oxidant. In our own tests, three new searches in place of the one, with an earlier and less thorough way of following them up, moved 102 barriers by 4 kJ/mol (6%) on average, 13 of them by over 10, and by at most 26. Converging and vibrating the structures again in a triple-zeta basis on every atom moved 21 smaller cases' barriers by 1.2 kJ/mol (1.4%) on average, and by at most 4. The forces leave out the grid's response. Adding it, on a finer grid, moved 34 structures' free energies by 0.3 kJ/mol on average (0.4% of a typical barrier), and by at most 3.", "separate_reactants": {"about": "The zero of every level is the cluster alone at 1 mol/L, and the etchant together with its waters at 1 mol/L, each in the continuum.", "cluster": {"centre": "Si1", "centre's_charge": 0.39, "centre's_neighbours": [{"atoms": "Si1–Si2", "group": "SiH₃, which leaves", "length_ang": 2.348, "bond_order": 1.01, "charge": 0.39}, {"atoms": "Si1–H3", "group": "H", "length_ang": 1.487, "bond_order": 0.96, "charge": -0.13, "angle_from_the_leaving_atom": 110}, {"atoms": "Si1–H4", "group": "H", "length_ang": 1.487, "bond_order": 0.96, "charge": -0.13, "angle_from_the_leaving_atom": 110}, {"atoms": "Si1–H5", "group": "H", "length_ang": 1.487, "bond_order": 0.96, "charge": -0.13, "angle_from_the_leaving_atom": 110}], "highest_filled_eV": -10.248, "lowest_empty_eV": 1.155}, "etchant_with_its_waters": {"molecules": "F⁻ + 3 H₂O", "highest_filled_eV": -11.043, "imaginary_modes_counted_as_real_per_cm": ["44i"]}}, "mechanism": "associative: the centre takes a new group, and the bond breaks afterwards", "lowest_path_found": [{"point": "the reactants' complex", "molecules": "Si₂H₆ + F⁻ + 3 H₂O", "free_energy_at_25_C_kJ_per_mol": {"ωB97M-V": 29.7, "PBE0-D3(BJ)": 32.9, "r²SCAN-D4": 29.3, "LC-ωPBE-D3(BJ)": 32.5, "CCSD(T)": 32.7, "ωB97M-V in C-PCM": 34.7}, "energy_without_thermal_terms_by_ωB97M-V_kJ_per_mol": -21.2, "centre": "Si1", "centre's_charge": 0.4, "centre's_neighbours": [{"atoms": "Si1–Si2", "group": "SiH₃, which leaves", "length_ang": 2.346, "bond_order": 1.01, "charge": 0.4}, {"atoms": "Si1–H7", "group": "H", "length_ang": 1.493, "bond_order": 0.94, "charge": -0.15, "angle_from_the_leaving_atom": 110}, {"atoms": "Si1–H8", "group": "H", "length_ang": 1.484, "bond_order": 0.96, "charge": -0.13, "angle_from_the_leaving_atom": 112}, {"atoms": "Si1–H9", "group": "H", "length_ang": 1.485, "bond_order": 0.96, "charge": -0.14, "angle_from_the_leaving_atom": 112}], "imaginary_modes_counted_as_real_per_cm": ["3i"]}, {"point": "saddle 1", "what": "Between the two ends of its descents, Si1–F3 forms.", "unstable_mode_per_cm": "57i", "that_mode_mostly_changes": ["Si1–F3"], "free_energy_at_25_C_kJ_per_mol": {"ωB97M-V": 57.4, "PBE0-D3(BJ)": 61.2, "r²SCAN-D4": 58.1, "LC-ωPBE-D3(BJ)": 64.7, "CCSD(T)": 66.2, "ωB97M-V in C-PCM": 53.9}, "energy_without_thermal_terms_by_ωB97M-V_kJ_per_mol": -1.5, "centre": "Si1", "centre's_charge": 0.5, "centre's_neighbours": [{"atoms": "Si1–Si2", "group": "SiH₃, which leaves", "length_ang": 2.345, "bond_order": 0.99, "charge": 0.36}, {"atoms": "Si1–F3", "group": "F", "length_ang": 2.101, "bond_order": 0.19, "charge": -0.72, "hydrogen_bonds_accepted": 1, "angle_from_the_leaving_atom": 80}, {"atoms": "Si1–H7", "group": "H", "length_ang": 1.535, "bond_order": 0.84, "charge": -0.25, "angle_from_the_leaving_atom": 100}, {"atoms": "Si1–H8", "group": "H", "length_ang": 1.491, "bond_order": 0.93, "charge": -0.17, "angle_from_the_leaving_atom": 119}, {"atoms": "Si1–H9", "group": "H", "length_ang": 1.488, "bond_order": 0.94, "charge": -0.16, "angle_from_the_leaving_atom": 119}], "other_imaginary_modes_counted_as_real_per_cm": ["7i"]}, {"point": "intermediate 1", "what": "an adduct", "molecules": "Si₂H₆F⁻ + 3 H₂O", "free_energy_at_25_C_kJ_per_mol": {"ωB97M-V": 56.5, "PBE0-D3(BJ)": 58.9, "r²SCAN-D4": 56.8, "LC-ωPBE-D3(BJ)": 64.3, "CCSD(T)": 64.1, "ωB97M-V in C-PCM": 52.0}, "energy_without_thermal_terms_by_ωB97M-V_kJ_per_mol": -6.6, "centre": "Si1", "centre's_charge": 0.56, "centre's_neighbours": [{"atoms": "Si1–Si2", "group": "SiH₃, which leaves", "length_ang": 2.348, "bond_order": 0.98, "charge": 0.32}, {"atoms": "Si1–F3", "group": "F", "length_ang": 1.912, "bond_order": 0.27, "charge": -0.69, "hydrogen_bonds_accepted": 1, "angle_from_the_leaving_atom": 91}, {"atoms": "Si1–H7", "group": "H", "length_ang": 1.561, "bond_order": 0.8, "charge": -0.28, "angle_from_the_leaving_atom": 90}, {"atoms": "Si1–H8", "group": "H", "length_ang": 1.498, "bond_order": 0.9, "charge": -0.19, "angle_from_the_leaving_atom": 120}, {"atoms": "Si1–H9", "group": "H", "length_ang": 1.493, "bond_order": 0.92, "charge": -0.17, "angle_from_the_leaving_atom": 120}]}, {"point": "held point 1", "what": "No lower saddle was found for this part, in which Si1–Si2 breaks. In its place this is the structure relaxed with Si1–Si2 held apart, from which DFT falls to the bonded side when it's let go.", "force_left_on_that_bond_eV_per_ang": 0.11, "free_energy_at_25_C_kJ_per_mol": {"ωB97M-V": 81.1, "PBE0-D3(BJ)": 90.0, "r²SCAN-D4": 86.4, "LC-ωPBE-D3(BJ)": 105.0, "CCSD(T)": 87.8, "ωB97M-V in C-PCM": 76.3}, "energy_without_thermal_terms_by_ωB97M-V_kJ_per_mol": 30.8, "note": "By ωB97M-V, with the thermal terms, it lies under a neighbouring minimum, and so is no barrier from that side.", "centre": "Si1", "centre's_charge": 1.07, "centre's_neighbours": [{"atoms": "Si1–Si2", "group": "SiH₃, which leaves", "length_ang": 3.816, "bond_order": 0.07, "charge": -0.28}, {"atoms": "Si1–F3", "group": "F", "length_ang": 1.641, "bond_order": 0.59, "charge": -0.61, "hydrogen_bonds_accepted": 0, "angle_from_the_leaving_atom": 167}, {"atoms": "Si1–H7", "group": "H", "length_ang": 1.476, "bond_order": 0.92, "charge": -0.17, "angle_from_the_leaving_atom": 72}, {"atoms": "Si1–H8", "group": "H", "length_ang": 1.473, "bond_order": 0.92, "charge": -0.17, "angle_from_the_leaving_atom": 86}, {"atoms": "Si1–H9", "group": "H", "length_ang": 1.476, "bond_order": 0.92, "charge": -0.17, "angle_from_the_leaving_atom": 64}]}, {"point": "intermediate 2", "what": "an intermediate with the bond broken and a new group on the centre", "molecules": "SiH₃F + SiH₃⁻ + 3 H₂O", "free_energy_at_25_C_kJ_per_mol": {"ωB97M-V": 83.8, "PBE0-D3(BJ)": 95.1, "r²SCAN-D4": 93.9, "LC-ωPBE-D3(BJ)": 108.8, "CCSD(T)": 91.7, "ωB97M-V in C-PCM": 81.3}, "energy_without_thermal_terms_by_ωB97M-V_kJ_per_mol": 33.8, "centre": "Si1", "centre's_charge": 1.05, "centre's_neighbours": [{"atoms": "Si1–Si2", "group": "SiH₃, which leaves", "length_ang": 3.552, "bond_order": 0.05, "charge": -0.26}, {"atoms": "Si1–F3", "group": "F", "length_ang": 1.648, "bond_order": 0.57, "charge": -0.61, "hydrogen_bonds_accepted": 0, "angle_from_the_leaving_atom": 162}, {"atoms": "Si1–H7", "group": "H", "length_ang": 1.473, "bond_order": 0.92, "charge": -0.17, "angle_from_the_leaving_atom": 62}, {"atoms": "Si1–H8", "group": "H", "length_ang": 1.477, "bond_order": 0.92, "charge": -0.17, "angle_from_the_leaving_atom": 93}, {"atoms": "Si1–H9", "group": "H", "length_ang": 1.473, "bond_order": 0.92, "charge": -0.18, "angle_from_the_leaving_atom": 73}]}, {"point": "held point 2", "what": "No lower saddle was found for this part, in which Si1–O6 forms. In its place this is the structure relaxed with Si1–O6 held apart, from which DFT falls to the bonded side when it's let go.", "force_left_on_that_bond_eV_per_ang": 0.08, "free_energy_at_25_C_kJ_per_mol": {"ωB97M-V": 85.1, "PBE0-D3(BJ)": 96.1, "r²SCAN-D4": 93.0, "LC-ωPBE-D3(BJ)": 111.0, "CCSD(T)": 92.2, "ωB97M-V in C-PCM": 79.4}, "energy_without_thermal_terms_by_ωB97M-V_kJ_per_mol": 35.0, "centre": "Si1", "centre's_charge": 1.09, "centre's_neighbours": [{"atoms": "Si1–Si2", "group": "SiH₃, which leaves", "length_ang": 4.337, "bond_order": 0, "charge": -0.3}, {"atoms": "Si1–F3", "group": "F", "length_ang": 1.636, "bond_order": 0.6, "charge": -0.6, "hydrogen_bonds_accepted": 0, "angle_from_the_leaving_atom": 123}, {"atoms": "Si1–O6", "group": "OH₂", "length_ang": 3.367, "bond_order": 0.04, "charge": -0.84, "hydrogen_bonds_accepted": 0, "angle_from_the_leaving_atom": 57}, {"atoms": "Si1–H7", "group": "H", "length_ang": 1.477, "bond_order": 0.92, "charge": -0.17, "angle_from_the_leaving_atom": 126}, {"atoms": "Si1–H8", "group": "H", "length_ang": 1.476, "bond_order": 0.92, "charge": -0.17, "angle_from_the_leaving_atom": 77}, {"atoms": "Si1–H9", "group": "H", "length_ang": 1.475, "bond_order": 0.92, "charge": -0.17, "angle_from_the_leaving_atom": 36}], "other_imaginary_modes_counted_as_real_per_cm": ["11i"]}, {"point": "intermediate 3", "what": "an intermediate with the bond broken and a new group on the centre", "molecules": "SiH₅OF + SiH₃⁻ + 2 H₂O", "free_energy_at_25_C_kJ_per_mol": {"ωB97M-V": 76.8, "PBE0-D3(BJ)": 84.5, "r²SCAN-D4": 80.1, "LC-ωPBE-D3(BJ)": 100.2, "CCSD(T)": 86.9, "ωB97M-V in C-PCM": 66.8}, "energy_without_thermal_terms_by_ωB97M-V_kJ_per_mol": 18.5, "centre": "Si1", "centre's_charge": 1.06, "centre's_neighbours": [{"atoms": "Si1–Si2", "group": "SiH₃, which leaves", "length_ang": 4.383, "bond_order": 0, "charge": -0.28}, {"atoms": "Si1–F3", "group": "F", "length_ang": 1.705, "bond_order": 0.48, "charge": -0.67, "hydrogen_bonds_accepted": 0, "angle_from_the_leaving_atom": 133}, {"atoms": "Si1–O5", "group": "OH₂", "length_ang": 2.106, "bond_order": 0.3, "charge": -0.73, "hydrogen_bonds_accepted": 0, "angle_from_the_leaving_atom": 48}, {"atoms": "Si1–H7", "group": "H", "length_ang": 1.478, "bond_order": 0.91, "charge": -0.2, "angle_from_the_leaving_atom": 57}, {"atoms": "Si1–H8", "group": "H", "length_ang": 1.479, "bond_order": 0.91, "charge": -0.2, "angle_from_the_leaving_atom": 71}, {"atoms": "Si1–H9", "group": "H", "length_ang": 1.478, "bond_order": 0.91, "charge": -0.2, "angle_from_the_leaving_atom": 130}], "imaginary_modes_counted_as_real_per_cm": ["26i"]}, {"point": "saddle 2", "what": "Between the two ends of its descents, H18 moves from O6 to Si2.", "unstable_mode_per_cm": "1104i", "that_mode_mostly_changes": ["O6–H18", "Si2–H18"], "free_energy_at_25_C_kJ_per_mol": {"ωB97M-V": 86.0, "PBE0-D3(BJ)": 91.6, "r²SCAN-D4": 82.5, "LC-ωPBE-D3(BJ)": 104.5, "CCSD(T)": 98.0, "ωB97M-V in C-PCM": 76.6}, "energy_without_thermal_terms_by_ωB97M-V_kJ_per_mol": 35.3, "centre": "Si1", "centre's_charge": 1.06, "centre's_neighbours": [{"atoms": "Si1–Si2", "group": "SiH₃, which leaves", "length_ang": 4.245, "bond_order": 0, "charge": -0.02}, {"atoms": "Si1–F3", "group": "F", "length_ang": 1.757, "bond_order": 0.43, "charge": -0.7, "hydrogen_bonds_accepted": 0, "angle_from_the_leaving_atom": 139}, {"atoms": "Si1–O6", "group": "OH₂", "length_ang": 1.909, "bond_order": 0.42, "charge": -0.81, "hydrogen_bonds_accepted": 0, "angle_from_the_leaving_atom": 42}, {"atoms": "Si1–H7", "group": "H", "length_ang": 1.487, "bond_order": 0.9, "charge": -0.21, "angle_from_the_leaving_atom": 129}, {"atoms": "Si1–H8", "group": "H", "length_ang": 1.485, "bond_order": 0.9, "charge": -0.22, "angle_from_the_leaving_atom": 69}, {"atoms": "Si1–H9", "group": "H", "length_ang": 1.488, "bond_order": 0.89, "charge": -0.23, "angle_from_the_leaving_atom": 70}], "other_changing_bonds": [{"atoms": "Si2–H18", "length_ang": 1.871, "bond_order": 0.52}, {"atoms": "O6–H18", "length_ang": 1.216, "bond_order": 0.42}]}, {"point": "the products' complex", "molecules": "SiH₄OF⁻ + SiH₄ + 2 H₂O", "free_energy_at_25_C_kJ_per_mol": {"ωB97M-V": -42.0, "PBE0-D3(BJ)": -17.4, "r²SCAN-D4": -29.7, "LC-ωPBE-D3(BJ)": -26.0, "CCSD(T)": -33.3, "ωB97M-V in C-PCM": -48.1}, "energy_without_thermal_terms_by_ωB97M-V_kJ_per_mol": -91.9, "centre": "Si1", "centre's_charge": 1.07, "centre's_neighbours": [{"atoms": "Si1–Si2", "group": "SiH₄, which leaves", "length_ang": 4.114, "bond_order": 0, "charge": 0.57}, {"atoms": "Si1–F3", "group": "F", "length_ang": 1.783, "bond_order": 0.41, "charge": -0.71, "hydrogen_bonds_accepted": 0}, {"atoms": "Si1–O5", "group": "OH", "length_ang": 1.844, "bond_order": 0.48, "charge": -0.87, "hydrogen_bonds_accepted": 2}, {"atoms": "Si1–H7", "group": "H", "length_ang": 1.493, "bond_order": 0.89, "charge": -0.22}, {"atoms": "Si1–H8", "group": "H", "length_ang": 1.493, "bond_order": 0.88, "charge": -0.23}, {"atoms": "Si1–H9", "group": "H", "length_ang": 1.489, "bond_order": 0.88, "charge": -0.23}], "imaginary_modes_counted_as_real_per_cm": ["9i"]}], "barrier": {"at_25_C_kJ_per_mol": {"ωB97M-V": 86.0, "PBE0-D3(BJ)": 96.1, "r²SCAN-D4": 93.9, "LC-ωPBE-D3(BJ)": 111.0, "CCSD(T)": 98.0, "ωB97M-V in C-PCM": 81.3}, "range_over_the_methods_kJ_per_mol": 29.7, "that_range_as_percent_of_ωB97M-V's_barrier": 35, "by_ωB97M-V_it_runs": "from the separate reactants to saddle 2", "its_parts_by_ωB97M-V_kJ_per_mol": {"energy_in_a_vacuum": -17.8, "the_continuum": 53.2, "zero_point_energy": -1.0, "thermal_enthalpy": -2.1, "minus_T_times_entropy": 53.7}, "the_same_rise_by_the_structures'_B3LYP-D4_kJ_per_mol": 108.9}, "rates": [{"celsius": 25, "barrier_by_ωB97M-V_kJ_per_mol": 86.0, "log10_of_the_rate_per_second_with_1_mol_per_L_of_etchant": {"ωB97M-V": -2.3, "PBE0-D3(BJ)": -4.0, "r²SCAN-D4": -3.7, "LC-ωPBE-D3(BJ)": -6.6, "CCSD(T)": -4.4, "ωB97M-V in C-PCM": -1.4}, "log10_of_the_dilute_rate_constant_from_the_separate_reactants_by_ωB97M-V_L_per_mol_s": -2.3}, {"celsius": 80, "barrier_by_ωB97M-V_kJ_per_mol": 95.7, "log10_of_the_rate_per_second_with_1_mol_per_L_of_etchant": {"ωB97M-V": -1.3, "PBE0-D3(BJ)": -2.6, "r²SCAN-D4": -2.2, "LC-ωPBE-D3(BJ)": -4.8, "CCSD(T)": -3.1, "ωB97M-V in C-PCM": -0.3}}], "net_reaction": {"about": "That bond's reaction with the neutral reagent, between separate molecules in the continuum with no explicit water, each at 1 mol/L but for water, which is pure. Against eight measured equilibria, ωB97M-V's net reactions are 28 kJ/mol (109%) too favourable for the four in which HF replaces a borate's OH, and 6 (47%) off on average for the rest. Against the NBS tables (Wagman et al., J. Phys. Chem. Ref. Data 11, Suppl. 2, 1982), ωB97M-V in SMD hydrates a lone HF 14 kJ/mol (43%) too weakly, and a water 4 kJ/mol (16%) too strongly, which by itself makes the side with HF too high.", "smiles": "F + [SiH3][SiH3] >> F[SiH3] + [SiH4]", "free_energy_at_25_C_kJ_per_mol": {"ωB97M-V": -116.2, "PBE0-D3(BJ)": -93.1, "r²SCAN-D4": -108.8, "LC-ωPBE-D3(BJ)": -101.3, "CCSD(T)": -111.1, "ωB97M-V in C-PCM": -117.5}, "energy_without_thermal_terms_by_ωB97M-V_kJ_per_mol": -111.5}, "other_saddles_or_held_points": {"about": "These are the structures' own B3LYP-D4 energies, with no thermal terms, above the reactants' complex. None is on the paths above.", "list": [{"between": ["the products' complex", "intermediate 2"], "is_a_saddle": true, "energy_kJ_per_mol": 93.9, "changing_bonds_ang": ["Si–H 1.79", "O–H 1.30"]}, {"between": ["the products' complex", "intermediate 1"], "is_a_saddle": true, "energy_kJ_per_mol": 97.1, "changing_bonds_ang": ["Si–Si 3.55", "Si–H 1.79", "O–H 1.32"]}]}, "starts_in_the_search": 9339, "series": ["Si–SiH₃, with H or SiH₃ on the centre, in which what changes is the number of SiH₃ groups on the centre", "Si–SiH₃, with H or OH on the centre, in which what changes is the number of OH groups on the centre", "Si–SiH₃, with H or F on the centre, in which what changes is the number of F groups on the centre", "MH₃–M′H₃, in which what changes is the elements M and M′", "Si–SiH₃, with H or NH₂ on the centre, in which what changes is the number of NH₂ groups on the centre", "SiH₃–SiH₃ with each etchant"], "structures_ang": {"the separate cluster": ["Si 0.959 0.636 -0.232", "Si -0.959 -0.636 0.233", "H 0.786 1.385 -1.506", "H 1.211 1.614 0.860", "H 2.148 -0.247 -0.360", "H -1.225 -1.594 -0.873", "H -0.777 -1.407 1.492", "H -2.143 0.249 0.387"], "the reactants' complex": ["Si -0.367 -1.237 -1.638", "Si 1.011 0.663 -1.651", "F -0.208 0.078 1.053", "O -0.933 -2.128 2.199", "O -2.121 1.778 0.657", "O 1.809 1.210 2.219", "H -0.411 -1.830 -3.007", "H -1.765 -0.911 -1.265", "H 0.156 -2.291 -0.733", "H 0.266 1.893 -1.283", "H 2.177 0.505 -0.745", "H 1.556 0.882 -3.023", "H -0.794 -2.823 1.540", "H -0.652 -1.287 1.738", "H -1.378 1.124 0.795", "H -1.864 2.270 -0.136", "H 2.476 1.332 1.528", "H 1.043 0.773 1.752"], "saddle 1": ["Si -0.019 -0.348 -2.008", "Si -1.586 1.006 -0.910", "F 1.265 1.125 -1.234", "O 0.167 -0.334 2.652", "O -0.646 -2.462 1.072", "O 2.154 0.724 1.135", "H -0.953 -1.427 -2.573", "H 0.840 -1.255 -1.194", "H 0.547 0.119 -3.303", "H -1.267 1.188 0.533", "H -1.635 2.368 -1.516", "H -2.980 0.472 -0.971", "H 0.889 0.088 2.115", "H -0.558 0.309 2.628", "H -0.363 -1.705 1.641", "H -0.126 -2.353 0.261", "H 1.811 0.903 0.208", "H 2.462 1.582 1.464"], "intermediate 1": ["Si 0.085 -0.288 -2.029", "Si -1.359 1.100 -0.802", "F 1.617 0.558 -1.258", "O -0.053 -0.356 2.584", "O -0.433 -2.609 1.020", "O 2.008 0.887 1.310", "H -1.152 -0.998 -2.663", "H 0.609 -1.551 -1.418", "H 0.633 0.163 -3.342", "H -2.240 1.851 -1.747", "H -2.277 0.269 0.032", "H -0.756 2.115 0.110", "H 0.674 0.146 2.132", "H -0.822 0.234 2.554", "H -0.316 -1.798 1.571", "H -0.091 -2.353 0.148", "H 1.861 0.786 0.332", "H 2.011 1.843 1.466"], "held point 1": ["Si 2.077 -0.758 -1.107", "Si -0.708 -1.805 1.284", "F 3.360 -0.666 -2.126", "O -0.767 2.697 -0.911", "O -1.832 0.127 -1.414", "O 0.233 1.471 1.326", "H 2.642 -0.797 0.256", "H 1.276 0.452 -1.359", "H 1.364 -2.001 -1.459", "H 0.408 -2.758 1.691", "H -1.577 -2.818 0.546", "H -1.473 -1.809 2.602", "H -1.447 3.338 -0.653", "H -0.407 2.347 -0.058", "H -1.404 -0.334 -0.658", "H -1.516 1.053 -1.322", "H -0.181 1.739 2.161", "H -0.047 0.521 1.201"], "intermediate 2": ["Si -0.122 -0.552 2.041", "Si 1.106 -2.000 -0.961", "F -0.484 0.548 3.213", "O 0.392 2.714 0.502", "O -2.638 0.956 -1.328", "O 0.114 1.067 -1.712", "H 1.242 -0.203 1.607", "H -0.208 -1.857 2.728", "H -1.161 -0.361 1.015", "H 0.401 -2.239 0.387", "H 2.495 -2.411 -0.477", "H 0.721 -3.348 -1.570", "H 1.229 2.487 0.933", "H 0.351 2.125 -0.286", "H -1.668 0.995 -1.495", "H -2.709 0.578 -0.438", "H 0.458 1.369 -2.567", "H 0.480 0.132 -1.592"], "held point 2": ["Si 0.457 -1.528 -1.958", "Si -2.301 0.769 0.476", "F 0.440 -1.477 -3.594", "O 2.303 0.468 0.988", "O 0.542 2.521 0.589", "O 0.473 -1.583 1.408", "H 1.823 -1.933 -1.567", "H -0.555 -2.527 -1.563", "H 0.118 -0.171 -1.490", "H -3.636 0.999 1.184", "H -2.125 -0.681 0.950", "H -2.879 0.409 -0.892", "H 2.760 0.328 0.145", "H 1.127 -0.858 1.271", "H 1.704 1.242 0.829", "H 0.496 3.121 1.351", "H -0.395 -1.156 1.294", "H -0.353 2.056 0.579"], "intermediate 3": ["Si 1.295 -1.845 -1.202", "Si 0.311 0.316 2.481", "F 1.666 -3.476 -1.533", "O -1.248 1.137 -2.121", "O 0.918 0.190 -0.810", "O -2.281 1.124 0.399", "H 2.255 -1.680 -0.091", "H -0.130 -2.063 -0.875", "H 1.632 -1.326 -2.544", "H -0.257 1.140 3.632", "H 1.787 0.505 2.808", "H 0.136 -1.061 3.109", "H -1.724 1.228 -1.257", "H -2.567 1.975 0.766", "H -1.138 2.043 -2.448", "H 0.178 0.565 -1.361", "H -1.455 0.899 0.908", "H 0.622 0.328 0.139"], "saddle 2": ["Si 0.915 -0.771 -2.317", "Si 0.507 -1.411 1.859", "F 2.166 -0.810 -3.550", "O -0.792 2.110 1.922", "O -1.675 1.678 -0.656", "O -0.471 -0.801 -1.005", "H -0.113 -0.373 -3.315", "H 1.152 -2.196 -1.975", "H 1.630 0.295 -1.563", "H -0.156 -2.491 2.686", "H 1.966 -1.760 2.056", "H 0.394 -0.246 2.832", "H -0.392 1.273 2.224", "H -1.512 2.277 2.551", "H -1.369 1.884 0.260", "H -1.236 2.334 -1.220", "H -0.926 0.072 -0.909", "H -0.090 -1.063 0.120"], "the products' complex": ["Si -1.607 -0.744 0.287", "Si 2.425 -1.364 0.821", "F -1.656 -2.460 0.769", "O -0.981 1.306 -2.903", "O -1.472 1.008 -0.269", "O 0.770 2.301 0.502", "H -2.948 -0.894 -0.352", "H -1.552 -0.348 1.725", "H -0.356 -1.009 -0.476", "H 3.799 -1.530 1.362", "H 1.783 -2.696 0.710", "H 2.504 -0.729 -0.516", "H -0.015 1.289 -2.971", "H -1.166 1.200 -1.930", "H -0.057 1.815 0.237", "H -2.224 1.557 0.001", "H 1.109 1.804 1.261", "H 1.642 -0.505 1.741"]}, "run_times": ["search by a learned potential (OrbMol-v2) plus a model of solvation, 2 runs (10 to 18 atoms): 170 to 1,080 s each on 16 vCPUs (AMD EPYC, Intel Xeon).", "convergence of saddles, with the descents to their ends, by B3LYP-D4 in C-PCM water, in PySCF, 7 runs (18 atoms): 339 to 592 s each on 4 vCPUs (AMD EPYC).", "relaxation of the lowest candidates by B3LYP-D4 in C-PCM water, in PySCF, 11 runs (2 to 18 atoms): 12 to 617 s each on 4 vCPUs (AMD EPYC, Intel Xeon).", "vibrations by B3LYP-D4 in C-PCM water, in PySCF, 9 runs (18 atoms): 128 to 247 s each on 16 vCPUs (AMD EPYC, Intel Xeon).", "search by a learned potential (OrbMol-v2) plus a model of solvation, 4 runs (2 to 8 atoms): 11 to 21 s each on 4 vCPUs (AMD EPYC).", "vibrations by B3LYP-D4 in C-PCM water, in PySCF, 5 runs (2 to 10 atoms): 7 to 75 s each on 4 vCPUs (AMD EPYC, Intel Xeon).", "def2-TZVPD single points in PySCF, in four functionals in SMD water, and in ωB97M-V also in C-PCM and a vacuum, 14 runs (2 to 18 atoms): 11 to 260 s each on 4 vCPUs (AMD EPYC, Intel Xeon)."]}